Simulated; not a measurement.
{"formula": "V4O7", "space_group": "P-1", "property": "relaxed structure and ground state", "method": {"name": "r²SCAN+D4", "program": "dft", "in_general": "The crystal is relaxed with density functional theory in a plane-wave PAW code, using r²SCAN+D4, with spin. That is r²SCAN, a meta-GGA functional, with the D4 correction for dispersion forces. DFT starts from a learned potential's guess (PET-MAD or PET-OMat) where that lies near the starting structure, and from the starting structure too where the guess goes far. A few collinear magnetic orders are tried wherever a moment survives, and the relaxation keeps the starting symmetry unless such an order lowers it. All this is at 0 K, for perfectly ordered crystals, without zero-point energy, spin–orbit coupling or a Hubbard U. D4 adds an attraction between pairs of atoms, whose strength goes by their elements, their numbers of neighbours and their estimated charges, and a term for triples. For many elements the pairs' strength can change abruptly with the number of neighbours, which put steps of up to 40 meV per atom in the energies of their measured crystals as we scaled the cells. Such steps turned up with Be, Na, Mg, K, Ca, Cr, Mn, Fe, Co, Ni, Rb, Sr, Tc, Ru, Pd, In, Sn, Cs, Ba, Eu, Re, Os, Tl and Pb, though seldom with some of them. Smaller ones, of up to about 7 meV per atom, also turned up with some of the other elements, most often Mo and W.", "caveats": ["The ground state's runs didn't search the filling of the open d or f shell, so a state of lower energy, perhaps with a gap, may have been missed."]}, "values": {"volume_Å3_per_atom": 9.94, "density_g_per_cm3": 4.8, "formation_energy_eV_per_atom": -2.723, "band_gap_eV": 0.0, "magnetic_order": "ferromagnetic", "net_spin_moment_μB_per_formula_unit": 6.0, "largest_atomic_spin_moment_μB": 1.28}, "structure": {"cell": {"a": 5.53, "b": 6.751, "c": 6.953, "alpha": 64.42, "beta": 70.32, "gamma": 75.2}, "sites": [["V", "2i", 0.1915, 0.0974, 0.2554], ["V", "2i", 0.1852, 0.0933, 0.7586], ["V", "2i", 0.2816, 0.6262, 0.5868], ["V", "2i", 0.2855, 0.6232, 0.085], ["O", "2i", 0.0251, 0.1723, 0.0201], ["O", "2i", 0.083, 0.3872, 0.2579], ["O", "2i", 0.1737, 0.7761, 0.2975], ["O", "2i", 0.2045, 0.9458, 0.5648], ["O", "2i", 0.3535, 0.3322, 0.5915], ["O", "2i", 0.4015, 0.5324, 0.8387], ["O", "2i", 0.474, 0.8956, 0.8627]], "relaxed_in": "r²SCAN+D4", "starting_structure": "a measured one from the Crystallography Open Database", "before_relaxation": {"space_group": "P-1", "cell": {"a": 5.514, "b": 6.797, "c": 7.004, "alpha": 63.97, "beta": 70.7, "gamma": 75.46}, "sites": [["V", "2i", 0.1816, 0.0997, 0.2593], ["V", "2i", 0.1856, 0.104, 0.7573], ["V", "2i", 0.2655, 0.6385, 0.5852], ["V", "2i", 0.296, 0.6242, 0.0789], ["O", "2i", 0.0247, 0.1714, 0.0194], ["O", "2i", 0.092, 0.4056, 0.254], ["O", "2i", 0.1695, 0.7746, 0.2974], ["O", "2i", 0.2045, 0.95, 0.5675], ["O", "2i", 0.3571, 0.328, 0.5918], ["O", "2i", 0.3945, 0.5276, 0.8405], ["O", "2i", 0.4582, 0.8896, 0.8714]]}}, "measured": ["Measured at an unlisted temperature: a = 5.514 Å, b = 6.797 Å, c = 7.004 Å, α = 63.97°, β = 70.70° and γ = 75.46° (Marezio et al., Journal of Solid State Chemistry 6, 419, 1973; COD 1528718). The relaxed volume is 1.0% smaller. In the measured cell, the relaxed fractional coordinates put every atom within 0.14 Å of its measured place."], "notes_on_the_results": {"notes": ["Relaxed V₄O₇: space group P-1, 22 atoms in the primitive cell, 9.94 Å³ per atom, 4.80 g/cm³", "Neighbours: V1, V2, V3 and V4 have 6 O at 1.76 to 2.15 Å [VO₆ octahedron, uneven bonds, angles 76 to 108°]. O1 and O4 have 4 V at 1.96 to 2.15 Å. O2, O5, O6 and O7 have 3 V at 1.76 to 2.07 Å. O3 has 4 V at 2.00 to 2.08 Å. The shortest V–V distance is 2.75 Å.", "Formation energy: −2.723 eV per atom, from bcc V (space group Im-3m) and O₂ molecules.", "Magnetism: ferromagnetic, with a net moment of 6.00 μB per formula unit (μ₀M = 0.640 T). The moments within atomic spheres, whose radii are about 0.4 of each atom's shortest bond and so grow with it, are V1 0.99, V2 1.17, V3 1.28, V4 1.25, O2 −0.08, O5 −0.09, O6 −0.10, O7 −0.09 μB.", "This is the lowest state found from 46 collinear starts. On the structure relaxed from parallel spins, rougher runs with fewer k-points give the states these energies in meV per V, by the share of pairs that are opposed: parallel, 0; none of V4–V4 at 2.75 Å, all of V1–V2 at 2.76 Å, none of V3–V3 at 2.81 Å, all of V1–V3 at 2.98 Å, none of V1–V2 at 3.34 Å, none of V2–V3 at 3.39 Å and none of V3–V4 at 3.47 Å, +22; none of V4–V4 at 2.75 Å, none of V1–V2 at 2.76 Å, all of V3–V3 at 2.81 Å, none of V1–V3 at 2.98 Å, none of V1–V2 at 3.34 Å, none of V2–V3 at 3.39 Å and none of V3–V4 at 3.47 Å, +34; all of V4–V4 at 2.75 Å, none of V1–V2 at 2.76 Å, none of V3–V3 at 2.81 Å, none of V1–V3 at 2.98 Å, none of V1–V2 at 3.34 Å, none of V2–V3 at 3.39 Å and half of V3–V4 at 3.47 Å, +50. With each relaxed and with the full k-points, the best other state lies 17.0 meV per V higher. The list leaves out further states, from +35 up.", "Band gap (r²SCAN+D4): none, so it is a metal. The density of states at the Fermi level, averaged over about 0.1 eV, is 0.34 per eV per atom. Its spin polarisation is 100%, in favour of the majority spin. It is a half-metal: the minority spin has a gap of 3.61 eV, with the Fermi level 2.81 eV above the gap's lower edge."]}, "run_times": {"this_calculation": ["The learned potential PET-OMat, first guess at the structure, which DFT may not use (22 atoms): 8 s on 4 vCPUs (Intel Xeon).", "r²SCAN+D4 single point, 56 runs: from 5 s (22 atoms, 100 k-points, light settings) to 8.1 min (44 atoms, 256 k-points, spin-polarised) on 16 vCPUs, summing to 55 min.", "r²SCAN+D4 relaxation, 9 runs (spin-polarised): from 3.3 min (44 atoms, 100 k-points, 2 steps) to 20 min (44 atoms, 105 k-points, 17 steps) on 16 vCPUs, summing to 1.9 h.", "r²SCAN+D4 single point with band energies, 3 runs (22 atoms, 512 k-points, spin-polarised): from 2.0 min (bands at 267 k-points) to 4.7 min (bands at 53 k-points) on 16 vCPUs (AMD EPYC), summing to 9.1 min.", "Together these used 48 vCPU-hours."]}}